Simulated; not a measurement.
{"formula": "TlIO3", "space_group": "R3m", "property": "Raman spectrum", "method": {"name": "harmonic modes at Γ, from force constants, Born charges and Raman tensors by perturbation theory in r²SCAN, with Placzek's formula for a powder's areas at 532 nm and 300 K, off resonance", "program": "The DFT code, with our own scripts for the modes, their symmetries and their areas", "known_error": "In our tests on 40 insulators, half of 110 measured Raman lines were met within 1.4%, and nine in ten within 7%; the line of largest area was the one that is measured strongest in 8 of 10 crystals (whose spectra we took from memory), and no efficiency was set against a measured one."}, "notes": ["Strongest means of largest area. Widths aren't calculated, and a narrow line may stand taller.", "Only a few kinds of bond are examined in naming a mode's motion, so it may also stretch others.", "The vibrations are calculated without spin–orbit coupling, which can shift them with such heavy atoms.", "Stability away from Γ wasn't calculated.", "The remaining notes are on the crystal's structure and ground state.", "The gap in r²SCAN is typically 20 to 30% too narrow, by our tests.", "With spin–orbit coupling a gap in r²SCAN is usually too narrow, so it needn't be nearer the real one than the gap without."], "caution": "Some of these results are doubtful; see the notes after them.", "structure": {"cell": {"a": 6.311, "c": 8.069}, "sites": [["Tl", "3a", 0, 0, 0], ["I", "3a", 0, 0, 0.4894], ["O", "9b", 0.186, 0.814, 0.2609]], "relaxed_in": "r²SCAN", "starting_structure": "a calculated one from the Materials Project"}, "values": {"lines_allowed_by_symmetry": 7, "strongest_line_cm-1": 747, "strongest_line_percent_of_area": 49, "strongest_line_efficiency_1e-9_per_cm_per_sr": 1300, "total_efficiency_1e-9_per_cm_per_sr": 2700, "lines": [{"frequency_cm-1": 42, "symmetry": "E", "area_percent_of_strongest": null, "kinetic_energy_and_motion": "Tl 44%, I 30%, O 26%"}, {"frequency_cm-1": 53, "symmetry": "A1", "area_percent_of_strongest": 1, "kinetic_energy_and_motion": "Tl 46%, I 38%, O 15%"}, {"frequency_cm-1": 141, "symmetry": "E", "area_percent_of_strongest": 16, "kinetic_energy_and_motion": "O 83%, I 16%; turns IO₃ groups"}, {"frequency_cm-1": 282, "symmetry": "E", "area_percent_of_strongest": 12, "kinetic_energy_and_motion": "O 92%; bends IO₃ groups"}, {"frequency_cm-1": 324, "symmetry": "A1", "area_percent_of_strongest": 1, "kinetic_energy_and_motion": "O 80%, I 20%; bends IO₃ groups"}, {"frequency_cm-1": 703, "symmetry": "E", "area_percent_of_strongest": 73, "kinetic_energy_and_motion": "O 87%; stretches I–O antisymmetrically"}, {"frequency_cm-1": 747, "symmetry": "A1", "area_percent_of_strongest": 100, "kinetic_energy_and_motion": "O 92%; stretches I–O symmetrically"}], "optical_modes_by_where_symmetry_allows_them": {"Raman and infrared": "3A1 + 4E", "neither Raman nor infrared": "A2"}, "mean_electronic_permittivity": 4.28}, "ground_state": {"method": "r²SCAN", "program": "dft", "energy_above_hull_meV_per_atom": 0, "magnetic_order": "none"}, "notes_on_the_results": {"notes": ["Its lines under 50 cm⁻¹ aren't counted among the strongest, in the shares or in the efficiencies. They lie close to the laser's own line, and their areas go nearly as the inverse square of an unsure frequency. As calculated, and in percent of the strongest line above 50 cm⁻¹, the area is 6 at 42 cm⁻¹.", "The line at 703 cm⁻¹ is 73% as strong as the strongest, so the calculation's error could make them change places.", "In the vibration at 747 cm⁻¹, with the largest move of an atom taken as 0.1 Å, the first-order changes of length include +0.11 Å for I–O (1.82 Å long).", "Polar modes are given at their transverse frequencies, with only the Raman area that is scattered within about 15 cm⁻¹ of those. Their longitudinal and oblique waves scatter at other frequencies, up to 787 cm⁻¹, and are left out of the lines, the total and the shares."]}, "run_times": {"this_property": ["r²SCAN DFPT Γ-point phonons, permittivity and Born charges with their ground state (5 atoms, 108 k-points, further k-points of its own for the field's response): 22 s on 4 vCPUs (AMD EPYC).", "r²SCAN DFPT Γ-point phonons with their ground state (5 atoms, 500 k-points): 12 s on 16 vCPUs (AMD EPYC).", "r²SCAN DFPT Raman tensors and χ⁽²⁾ with their ground state (5 atoms, 4×4×4 k-mesh, 6×6×6 k-mesh for the density and further k-points of its own for the field's response): 19 s on 16 vCPUs (AMD EPYC).", "Together these used 9.7 vCPU-minutes."]}}